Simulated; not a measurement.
{"formula": "SrS", "space_group": "Fm-3m", "property": "the optical frequencies, with the atoms that move in each", "method": {"name": "lattice dynamics at Γ, starting from the crystal as relaxed in LAK", "program": "VASP 6.6.1", "run_in": "LAK", "as_run": ["VASP calculated the vibrations at Γ from displacements in LAK, for the relaxed crystal."], "in_general": "The harmonic frequencies at the zone centre of the primitive cell are calculated in the ground state's own method and magnetic order, for a metal or an insulator. They leave out the longitudinal shift, anharmonicity and the rest of the zone, so they can't show that a crystal is stable. Against 15 or more crystals' measurements, r²SCAN's and HSE06's highest frequency was typically 2 or 3% off, more if soft. Our DFT code gives the force constants, or VASP the forces on displaced atoms, from which our own scripts take them. The scripts impose the crystal's symmetry and the acoustic sum rule, and find the modes."}, "notes": ["VASP calculated the vibrations at Γ from displacements in LAK, for the relaxed crystal."], "structure": {"cell": {"a": 6.08}, "sites": [["Sr", "4a", 0, 0, 0], ["S", "4b", 0.5, 0.5, 0.5]], "relaxed_in": "LAK", "starting_structure": "a measured one from the Crystallography Open Database"}, "values": {"lowest_optical_vibration_at_Γ_in_cm⁻¹": 190, "highest_vibration_at_Γ_without_the_longitudinal_shift_in_cm⁻¹": 190}, "notes_on_the_results": {"notes": ["Optical vibrations at Γ in cm⁻¹: 190 (×3). Its kinetic energy is 73% S and 27% Sr. In a polar crystal these are the transverse frequencies.", "Each element's frequency in cm⁻¹, if one of its atoms moved in every primitive cell, all in step, with the other atoms held, as a root mean square over sites and directions: Sr 99 and S 163. The root mean square of all the frequencies at Γ, with the three acoustic ones as zero, is 135 cm⁻¹."]}, "run_times": {"this_calculation": ["VASP, LAK forces in one displaced cell for Γ phonons, 2 runs (2 atoms, 6×6×6 k-mesh): 23 s each on 16 vCPUs."]}}